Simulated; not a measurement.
{"formula": "Ni2PdZn4", "space_group": "I4/mmm", "property": "Bader charges", "method": {"name": "r²SCAN, with Bader's analysis of the density", "program": "our DFT code", "known_error": "In our tests on over 100 crystals, our DFT code's and VASP's mean charges of an element differed by 0.01 e in the median, and by about 0.3 e at most, in perchlorates, where our DFT code's match a calculation with all the electrons."}, "notes": ["A Bader charge is not an oxidation state: in a salt it's usually smaller, and in an alloy it also counts how the atoms share the space.", "Our own script averages the atoms' charges, and gives any maximum of the density on a bond between two like atoms of a non-metal or metalloid to those atoms.", "Electrons between the atoms, as in an electride, count as an atom's unless the density has a maximum there."], "structure": {"cell": {"a": 5.938, "c": 5.458}, "sites": [["Ni", "4c", 0, 0.5, 0], ["Pd", "2a", 0, 0, 0], ["Zn", "8f", 0.25, 0.25, 0.25]], "relaxed_in": "r²SCAN", "starting_structure": "a calculated one from the Alexandria database"}, "values": {"mean_charges_e": {"Ni": -0.29, "Pd": -0.58, "Zn": 0.29}, "mean_basin_volumes_Å3": {"Ni": 13.3, "Pd": 17.2, "Zn": 13.1}}, "ground_state": {"method": "r²SCAN", "program": "our DFT code", "energy_above_hull_meV_per_atom": 75, "magnetic_order": "none"}, "run_times": {"this_property": ["Our DFT code, r²SCAN single point with Bader charges (7 atoms, 864 k-points): 19 s on 4 vCPUs (AMD EPYC)."]}}